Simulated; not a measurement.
{"formula": "CsBeTiTe3", "space_group": "P2_1/m", "property": "relaxed structure and formation energy", "method": {"name": "r²SCAN+rVV10", "program": "dft", "known_error": "On compounds with a large volume per atom in our tests, it missed measured formation enthalpies by 0.06 eV per atom and volumes by 1.7% on average. Its competing phases and elements may have used any of our builds. Put on one zero, their energies agreed within 0.13 meV per atom in nine of ten, but about one magnetic run in fifty ended in another state."}, "notes": ["A learned potential took the relaxation's first steps, and DFT finished it. No distortion of lower symmetry was looked for, except any that an order of spins or orbitals brings, so the crystal may be unstable against one.", "The values with spin–orbit coupling rest on a further run, with no atom moved and the spins started along c. All the others leave it out.", "The hull is built from a list of measured and predicted phases of these elements, in the same method. Most of those were relaxed by a learned potential and then loosely by DFT, which in a few left the potential's cell as it was.", "In our tests the cohesive energies of 22 transition metals missed by 0.4 eV per atom on average, and a compound carries its elements' errors in proportion.", "A label such as Te1 counts that element's sites, in the structure's order.", "The formation energy is relative to bcc Cs, hcp Be, ω-Ti (lower in r²SCAN+rVV10 than its usual form) and trigonal Te.", "Our list of phases has no other structure of this formula, so none was compared.", "r²SCAN+rVV10 can give a metal moments that are too large, or that the real one lacks, and can choose the wrong order."], "caution": "Some of these results are doubtful; see the notes after them.", "structure": {"cell": {"a": 10.129, "b": 4.037, "c": 10.346, "beta": 115.67}, "sites": [["Cs", "2e", 0.2017, 0.25, 0.2411], ["Be", "2e", 0.0777, 0.25, 0.5975], ["Ti", "2e", 0.6427, 0.25, 0.1223], ["Te", "2e", 0.1467, 0.25, 0.8535], ["Te", "2e", 0.522, 0.25, 0.8294], ["Te", "2e", 0.8056, 0.25, 0.4508]], "relaxed_in": "r²SCAN+rVV10", "before_relaxation": {"source": "a calculated one from the Alexandria database", "space_group": "P2_1/m", "cell": {"a": 10.304, "b": 4.053, "c": 10.531, "beta": 116.78}, "sites": [["Cs", "2e", 0.2017, 0.25, 0.2399], ["Be", "2e", 0.0774, 0.25, 0.5955], ["Ti", "2e", 0.6417, 0.25, 0.1237], ["Te", "2e", 0.1491, 0.25, 0.8503], ["Te", "2e", 0.523, 0.25, 0.8322], ["Te", "2e", 0.8057, 0.25, 0.4495]]}}, "values": {"formation_energy_eV_per_atom": -0.858, "energy_above_hull_meV_per_atom": 29, "cohesive_energy_eV_per_atom": 3.71, "band_gap_eV": 0.0, "states_at_fermi_level_per_eV_per_atom": 0.09, "unenhanced_sommerfeld_coefficient_mJ_per_K2_per_mol_of_atoms": 0.22, "density_g_per_cm3": 4.99, "volume_Å3_per_atom": 31.78, "magnetic_order": "ferromagnetic", "kind_of_order_is_decided_in_this_method": false, "net_moment_μB_per_formula_unit": 1.0, "formation_energy_with_spin_orbit_eV_per_atom": -0.85, "band_gap_with_spin_orbit_eV": 0.0, "states_at_fermi_level_with_spin_orbit_per_eV_per_atom": 0.1, "dimensions_of_bonding": 3, "is_polar": false, "nearest_neighbours_Å": {"Be–Te": 2.43, "Ti–Te": 2.73, "Cs–Te": 3.77}, "neighbours": {"Cs": "7 Te (2 at 3.77, 3 at 3.80 and 2 at 3.81 Å)", "Be": "4 Te (1 at 2.43, 2 at 2.50 and 1 at 2.51 Å) [BeTe₄ tetrahedron, angles 106 to 112°]", "Ti": "6 Te at 2.73 to 3.07 Å [TiTe₆ octahedron, uneven bonds, angles 83 to 101°]", "Te1": "1 Be at 2.43 Å, 2 Ti at 2.87 Å and 3 Cs (1 at 3.80 and 2 at 3.81 Å)", "Te2": "3 Ti (1 at 2.73 and 2 at 2.80 Å) and 2 Cs at 3.77 Å", "Te3": "3 Be (2 at 2.50 and 1 at 2.51 Å), 1 Ti at 3.07 Å and 2 Cs at 3.80 Å"}, "shortest_distances_of_other_pairs_Å": {"Be–Be": 2.81, "Ti–Ti": 3.54, "Be–Ti": 3.66}, "lowest_mixture_of_other_formulas": [{"formula": "Cs2BeTiTe4", "space_group": "Fddd", "share_of_atoms": 0.596, "formation_energy_eV_per_atom": -0.984, "structure_is_from": "Alexandria"}, {"formula": "CsTi5Te8", "space_group": "C2/m", "share_of_atoms": 0.248, "formation_energy_eV_per_atom": -0.958, "structure_is_by_analogy": true}, {"formula": "BeTe", "space_group": "F-43m", "share_of_atoms": 0.121, "formation_energy_eV_per_atom": -0.461, "structure_is_from": "the Materials Project"}, {"formula": "Ti2Be17", "space_group": "R-3m", "share_of_atoms": 0.035, "formation_energy_eV_per_atom": -0.21, "structure_is_from": "the Materials Project"}], "energy_above_that_mixture_meV_per_atom": 29}, "notes_on_the_results": {"notes": ["The states at the Fermi level are averaged over about 0.1 eV. Its bands overlap so little that this average may be what gives it most of them, so they and the Sommerfeld coefficient are only rough.", "Through its 4 Te, Be shares edges with 2 Be and 2 Ti, and corners with 2 Be (Be–Te–Be 108°) and 1 Ti. Through its 6 Te, Ti shares edges with 2 Be and 4 Ti, and a corner with 1 Be. That count leaves out Cs.", "The magnetic order is undecided, since the lowest states are too close to rank with confidence.", "Any gap is under 0.05 eV, as the valence and conduction bands touch or nearly do. They are at most 0.02 eV apart.", "With spin–orbit coupling any gap is at most 0.03 eV.", "Its bands, in r²SCAN+rVV10, touch or overlap only slightly, and that functional can close a real gap."]}, "run_times": {"relaxation_and_ground_state": ["The learned potential PET-MAD, first guess at the structure, which DFT may not use (12 atoms): 9 s on 4 vCPUs (AMD EPYC).", "r²SCAN+rVV10 single point, 2 runs (12 atoms): 8 s (80 k-points, light settings) and 12 s (32 k-points, spin-polarised) on 4 vCPUs (AMD EPYC).", "r²SCAN+rVV10 single point, 18 runs (spin-polarised): from 5 s (12 atoms, 96 k-points, light settings) to 43 s (48 atoms, 32 k-points, light settings) on 16 vCPUs, summing to 5.7 min.", "r²SCAN+rVV10 relaxation (12 atoms, 120 k-points, spin-polarised, 5 steps): 28 s on 16 vCPUs (Intel Xeon).", "r²SCAN+rVV10 single point with band energies, 3 runs (12 atoms, 280 k-points, spin-polarised): from 16 s (bands at 9 k-points) to 55 s (bands at 34 k-points) on 16 vCPUs, summing to 97 s.", "r²SCAN+rVV10 single point with density of states (12 atoms, 63 k-points, 504-point k-mesh for the density of states, spin-polarised): 63 s on 16 vCPUs (Intel Xeon).", "r²SCAN+rVV10+SOC single point with density of states (12 atoms, 63 k-points, 504-point k-mesh for the density of states): 3.8 min on 16 vCPUs (AMD EPYC).", "r²SCAN+rVV10+SOC single point with band energies (12 atoms, 63 k-points, bands at 19 k-points): 22 s on 16 vCPUs (AMD EPYC).", "Together these used 3.5 vCPU-hours."]}}